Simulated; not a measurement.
{"formula": "EuTe", "space_group": "Fm-3m", "property": "the elastic constants, and the bulk, shear and Young's moduli", "method": {"name": "small strains, starting from the crystal as relaxed in BLYP", "program": "our DFT code", "run_in": "BLYP", "as_run": ["Our DFT code strained the relaxed crystal, in BLYP."], "in_general": "The cell is strained slightly along each independent direction, its atoms are relaxed, and the elastic constants are read from the stresses, in the ground state's own method and magnetic order. The moduli are Hill's means for a dense polycrystal at 0 K. They say how a perfect crystal gives at first, and nothing of when it yields or breaks. Our DFT code, VASP or ABINIT gives the forces and stresses, and our own scripts fit the constants to them. Outside our DFT code they also relax the atoms, and they correct VASP's stress for its cutoff.", "caveats": ["The ground state's runs didn't search the filling of the open d or f shell, so a state of lower energy, perhaps with a gap, may have been missed."]}, "notes": ["Our DFT code strained the relaxed crystal, in BLYP."], "structure": {"cell": {"a": 6.709}, "sites": [["Eu", "4a", 0, 0, 0], ["Te", "4b", 0.5, 0.5, 0.5]], "relaxed_in": "BLYP", "starting_structure": "a measured one from the Crystallography Open Database"}, "values": {"bulk_modulus_in_GPa": 29, "shear_modulus_in_GPa": 21, "Young's_modulus_in_GPa": 51}, "notes_on_the_results": {"notes": ["Elastic constants in GPa (atoms relaxed under strains of about 2%): C₁₁ = 71.1, C₁₂ = 7.8, C₄₄ = 16.1.", "A polycrystal, by Hill's mean: bulk modulus 28.9 GPa, shear modulus 21.2 GPa, Young's modulus 51.1 GPa, Poisson's ratio 0.20."]}, "run_times": {"this_calculation": ["Our DFT code, BLYP relaxation in a fixed cell for the elastic constants, 2 runs (2 atoms, 17×17×17 k-mesh, spin-polarised, 1 step): 61 to 76 s each on 16 vCPUs (Intel Xeon).", "Our DFT code, BLYP relaxation in a fixed cell for the elastic constants (2 atoms, 17×17×17 k-mesh, spin-polarised, 1 step): 16 s on 4 vCPUs (Intel Xeon).", "Together these used 38 vCPU-minutes."]}}